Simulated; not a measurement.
{"formula": "C2H8ONI", "space_group": "P-1", "property": "spin–orbit splittings at the band edges", "method": {"name": "r²SCAN with spin–orbit coupling", "program": "dft", "known_error": "In our tests on 11 semiconductors with no atom heavier than tellurium, r²SCAN's split-off energies were typically 5% under the measured ones (in Carrier and Wei, arXiv:cond-mat/0403409), while its gaps are usually too narrow, and its spin splittings have had only one test against measurement (Sakano et al., arXiv:1205.3005)."}, "notes": ["The bands, and so the gap, were made self-consistent with spin–orbit coupling, with no atom moved.", "The crystal has an inversion, which with time reversal keeps every level twofold, so no band's spins are split.", "Coordinates of k are in the reciprocal axes of the conventional cell.", "The remaining notes are on the crystal's structure and ground state.", "In a crystal of molecules, the gap in r²SCAN+rVV10 was typically 35 to 45% narrower than by G₀W₀ in our tests.", "With spin–orbit coupling a gap in r²SCAN+rVV10 is usually too narrow, so it needn't be nearer the real one than the gap without."], "structure": {"cell": {"a": 4.616, "b": 7.452, "c": 8.106, "alpha": 85.34, "beta": 78.1, "gamma": 77.47}, "sites": [["C", "2i", 0.0635, 0.1897, 0.0856], ["C", "2i", 0.1249, 0.3536, 0.1604], ["H", "2i", 0.0136, 0.766, 0.0328], ["H", "2i", 0.0806, 0.541, 0.8064], ["H", "2i", 0.0696, 0.9991, 0.7489], ["H", "2i", 0.1007, 0.2437, 0.4084], ["H", "2i", 0.2702, 0.0845, 0.0565], ["H", "2i", 0.2918, 0.414, 0.0705], ["H", "2i", 0.2842, 0.4163, 0.3651], ["H", "2i", 0.4578, 0.2108, 0.2907], ["O", "2i", 0.1653, 0.8867, 0.8038], ["N", "2i", 0.2491, 0.3004, 0.3166], ["I", "2i", 0.3599, 0.756, 0.3353]], "relaxed_in": "r²SCAN+rVV10", "starting_structure": "a measured one from the Crystallography Open Database"}, "values": {"r²SCAN_gap_without_the_coupling_eV": 4.71, "r²SCAN_gap_with_the_coupling_eV": 4.53, "valence_top_at": "near k = (0, 0.13, −0.38)", "conduction_bottom_at": "Γ", "valence_spin_splitting_meV": 0, "valence_spin_splitting_coefficient_α_eV_Å": 0, "conduction_spin_splitting_meV": 0, "conduction_spin_splitting_coefficient_α_eV_Å": 0}, "ground_state": {"method": "r²SCAN+rVV10", "program": "dft", "energy_above_hull_meV_per_atom": 100, "magnetic_order": "none"}, "notes_on_the_results": {"notes": ["Without the coupling, neither edge is a threefold level that lies clear of the other bands, so no split-off energy is given."]}, "run_times": {"this_property": ["r²SCAN single point (26 atoms, 40 k-points): 12 s on 4 vCPUs (AMD EPYC).", "r²SCAN single point (26 atoms, 168 k-points): 12 s on 16 vCPUs (AMD EPYC).", "r²SCAN single point with band energies, 2 runs (26 atoms, 40 k-points): 7 s (bands at 31 k-points) and 11 s (bands at 155 k-points) on 16 vCPUs (AMD EPYC).", "r²SCAN+SOC single point with band energies (26 atoms, 40 k-points, with a search for the band edges over many further k-points): 12 s on 16 vCPUs (AMD EPYC).", "Together these used 12 vCPU-minutes."]}}